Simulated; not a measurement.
{"material": "ZrO2 with La on 12.5% of the cation sites and compensating vacancies on 3.12% of the O sites, as a (001) film at +2% biaxial strain", "series": ["ZrO2 with 2n La on cation sites and n anion vacancies, in a cell of 32 formula units, as a (001) film at +2% strain: the number n changes", "Fluorite oxides with 4 La on cation sites and 2 anion vacancies, in a cell of 32 formula units, as a (001) film at +2% strain: the host changes", "ZrO2 with 4 X on cation sites and 2 anion vacancies, in a cell of 32 formula units, as a (001) film at +2% strain: the element X changes", "ZrO2 with 4 La on cation sites and 2 anion vacancies, in a cell of 32 formula units, as a (001) film: the strain changes"], "method": "Plane-wave PAW DFT in our DFT code, with static nuclei, in a neutral periodic cell of 32 formula units, Zr28La4O62. Structures were searched with the learned potential PET-MAD, which also proposed the steps, and relaxed on r²SCAN+rVV10's forces at the k-point (¼, ¼, ¼). Values in r²SCAN, PBEsol and LDA are each relaxed again in that functional, on its own lattice, and HSE06's are single points on the r²SCAN+rVV10 structures. Energies, gaps and charges are taken on four k-points that include Γ, after a search for lower electronic states, which also tries spin in the main method, and in the others if the gap is narrow. A gap is between the last filled and the first empty level there, a defect's included. The smooth cutoff is centred at 570 eV, or 510 eV in HSE06. The film is a bulk cell with no surfaces, whose plane is held at this strain from the same composition's stress-free polar phase (positive is tensile). It can stretch and shear out of that plane. The polar phase's long axis is a, its polar and spacer layers alternate along b, and its polar axis is c. Space groups are those of the pure oxides. The starting state was tested for a plateau by relaxing its atoms further, towards 0.001 eV/Å, and then its cell if they moved, and any fall of over 0.5 meV per formula unit was kept. The reversed states and any minimum on a route weren't tested so. The cations are in one fixed quasi-random arrangement. Coordinations are Hoppe's effective ones, with their weighted bond lengths. The dopants' and vacancies' sites aren't searched again in the reversed state, so it can differ in energy. Uniform reversal is a climbing elastic band on which the rows of anions along c are held in step, as is the ions' net shift along a and b. The atoms are otherwise free. A barrier is its top over the starting state. That top wasn't tested for a second unstable direction, so a lower way may lie beside it. The polarisation is half the charge that a reversal moves along c, by Berry phases. Those phases, and the images' and the reversed state's energies, are at (¼, ¼, ¼). The steepest slope is the field along c at which the band's own path would run downhill throughout. Nothing is relaxed in a field, so it only estimates the intrinsic coercive field. Real films switch by nuclei and moving walls, at lower fields.", "known_errors": ["The checks against measurements give mean differences, for r²SCAN+rVV10 unless another method is named. Our marks were set beforehand. A value's is in brackets, and changes between compositions or stresses have to be within 50% of their size, with 80% going the right way.", "The polarisation by the tetragonal route, against spontaneous ones inferred from Y-doped HfO2 films: 12% off on 3 values (mark 20%). This met our marks.", "That polarisation, against √3 times the remanent one of (111) HfO2 films with Ce, Y or Zr: 2.1 times as large on 5 values (mark 20%); the changes are 46% off; 2 of 2 go the right way. This missed our marks. A remanent value counts only the part of a film that is polar and switches.", "The steepest slope of a uniform reversal's energy against its polarisation, on the route where it's least, against the coercive fields along c of (111) HfO2 films with Ce, Y or Zr: 7.7 times as large on 5 values (mark 50%). This missed our marks. Films switch by nuclei and moving walls.", "Barriers have no measured values. Other dopants weren't checked, nor the effects of vacancies or strain.", "VASP's r²SCAN+rVV10 differs by 4% on 22 barriers (of 74 meV per formula unit on average).", "In undoped crystals, on 24 barriers (of 106 meV per formula unit on average), the differences from the RPA are 5% for r²SCAN+rVV10, 7% for r²SCAN, 5% for PBEsol, 9% for LDA and 12% for HSE06.", "The free path is searched twice, the second time harder, and the lower sound one is kept. ", "Our DFT code warns that the Berry phases' mesh is coarse, but 2×2×4 k-points changed 15 polarisations by 0.3% at most.", "Another quasi-random arrangement of the dopants changed 48 uniform barriers by 11% on average, and 37 meV per formula unit at most."], "doubts": ["Some of these results are doubtful; see the notes after them."], "starting_state": {"r²SCAN+rVV10": {"a_b_c_A": [5.38, 5.243, 5.133], "angles_deg": [89.6, 90.0, 90.0], "volume_per_cation_site_A3": 36.2, "by_element": {"La": {"coordination": 7.2, "bond_A": 2.443, "bader_charge_e": 2.16}, "Zr": {"coordination": 6.3, "bond_A": 2.151, "bader_charge_e": 2.68}, "O": {"coordination": 3.2, "bond_A": 2.168, "bader_charge_e": -1.35}}, "mean_anion_shifts_from_fluorite_A": {"tetragonal_along_a": 0.293, "polar_along_c": 0.164, "antipolar_along_c": 0.166}, "mean_stress_in_the_plane_GPa": 6.7}, "gap_eV": {"r²SCAN+rVV10": 4.1, "HSE06": 5.21}}, "uniform_reversal": {"by the tetragonal structure": {"motion": "The threefold oxygens go back through their fluorite sites, and the same layers end polar.", "no_band_to_a_reversed_state": "In r²SCAN+rVV10 the reversed state relaxed to a structure nearer to the tetragonal phase. It ended 0.32 Å rms from the pure tetragonal phase, with 2 atoms over 0.7 Å from its sites, and 13% of the way to the polar phase.", "r²SCAN+rVV10": {"tetragonal_minimum": "a distorted one, in which only 33% of the Hf and Zr that could have eight bonds keep them", "anions'_mean_travel_against_the_cations_A": 0.194, "effective_charge_of_an_anion_over_that_travel_e": -1.95, "images": {"charge_switched_uC_per_cm2": [0.0, 5.1, 12.2, 16.9, 22.8, 28.2, 32.5], "energy_meV_per_formula_unit": [0.0, 2.4, 5.6, 4.8, 1.9, -3.1, -5.5], "largest_force_left_eV_per_A": 0.03}}, "top": {"r²SCAN+rVV10": {"a_b_c_A": [5.38, 5.243, 5.135], "angles_deg": [90.1, 90.9, 90.0], "volume_per_cation_site_A3": 36.21, "by_element": {"La": {"coordination": 7.3, "bond_A": 2.445, "bader_charge_e": 2.15}, "Zr": {"coordination": 6.2, "bond_A": 2.147, "bader_charge_e": 2.68}, "O": {"coordination": 3.1, "bond_A": 2.165, "bader_charge_e": -1.35}}, "mean_anion_shifts_from_fluorite_A": {"tetragonal_along_a": 0.28, "polar_along_c": 0.089, "antipolar_along_c": 0.106}, "mean_stress_in_the_plane_GPa": 6.6}, "gap_eV": {"r²SCAN+rVV10": 4.22, "HSE06": 5.33}}}, "with the layers changing roles": {"motion": "The spacer layers turn polar as the polar ones turn into spacers. Halfway is the Pbcn structure, or the tetragonal one where the antipolar shift vanishes.", "no_band_to_a_reversed_state": "In r²SCAN+rVV10 the reversed state relaxed to a structure nearer to the tetragonal phase. It ended 0.29 Å rms from the pure tetragonal phase, with 3 atoms over 0.7 Å from its sites, and 18% of the way to the monoclinic phase."}, "across the cation planes": {"motion": "The threefold oxygens go on through a plane of cations, by the Pbcm structure. That moves charge the opposite way to the other two routes.", "no_band_to_a_reversed_state": "In r²SCAN+rVV10 the reversed state relaxed to a structure nearer to the tetragonal phase. It ended 0.35 Å rms from the pure tetragonal phase, with 2 atoms over 0.7 Å from its sites, and 14% of the way to the antipolar phase."}}, "notes_on_the_results": {"doubts": ["The cell that is listed as the polar phase is strongly distorted, and lies 42% of the way to the tetragonal phase. The other energies count from it."]}, "run_times": ["tighter r²SCAN+rVV10 relaxations of the phases in our DFT code, 6 runs (94 atoms): 54 to 83 s each on 8 vCPUs (AMD EPYC, AMD EPYC 9755).", "one route's r²SCAN+rVV10 relaxations and elastic bands in our DFT code, with starts and steps from PET-MAD, 3 runs (94 atoms): 485 to 1,349 s each on 8 vCPUs (AMD EPYC 9755).", "r²SCAN+rVV10 single points in our DFT code, with a search for lower electronic states and Bader charges (94 atoms): 954 s on 8 vCPUs (AMD EPYC 9755).", "the phases, bands and saddle relaxed again in r²SCAN, in our DFT code, with steps from PET-MAD (94 atoms): 326 s on 8 vCPUs (AMD EPYC 9755).", "tighter r²SCAN relaxations of the phases in our DFT code (94 atoms): 268 s on 8 vCPUs (AMD EPYC 9755).", "r²SCAN single points in our DFT code, with a search for lower electronic states (94 atoms): 509 s on 8 vCPUs (AMD EPYC 9755).", "the phases, bands and saddle relaxed again in PBEsol, in our DFT code, with steps from PET-MAD (94 atoms): 201 s on 8 vCPUs (AMD EPYC 9755).", "tighter PBEsol relaxations of the phases in our DFT code (94 atoms): 251 s on 8 vCPUs (AMD EPYC 9755).", "PBEsol single points in our DFT code, with a search for lower electronic states (94 atoms): 90 s on 8 vCPUs (AMD EPYC 9755).", "the phases, bands and saddle relaxed again in LDA, in our DFT code, with steps from PET-MAD (94 atoms): 279 s on 8 vCPUs (AMD EPYC 9755).", "tighter LDA relaxations of the phases in our DFT code (94 atoms): 225 s on 8 vCPUs (AMD EPYC 9755).", "LDA single points in our DFT code, with a search for lower electronic states (94 atoms): 94 s on 8 vCPUs (AMD EPYC 9755).", "HSE06 single points in our DFT code, with a search for lower electronic states (94 atoms): 55 s on one H100.", "r²SCAN+rVV10 single points in our DFT code, with a search for lower electronic states and Berry phases (94 atoms): 382 s on 8 vCPUs (AMD EPYC 9755)."]}